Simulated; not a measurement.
{"step": "Ru(dmpd)2* → Ru(dmpd)* + dmpd*", "covered_by": "O*, 10 in the cell, or 5.9 a nm²", "abbreviations": {"dmpd": "2,4-dimethylpentadienyl, C7H11"}, "face": "Ru(10-15)", "about": "Part of a network of reactions for the thermal atomic layer deposition of Ru on itself. The slab was cut from the crystal at rev-vdW-DF2's lattice (a = 2.711, c = 4.276 Å), and is 7.2 Å thick, with its lowest 50% of atoms held. It has narrow (0001) terraces, between steps of both close-packed sorts. In rev-vdW-DF2's tests of this slab with Cl, CO and an adatom, a finer k-mesh than the energies' moved an energy of adsorption by up to 0.01 eV (0.6%), a wider cell (where the site was the same) by 0.01 eV (0.6%), and more held layers by 0.13 eV (7.0%), where the percentages are of those energies' mean size.", "method": "Plane-wave PAW DFT in our DFT code. rev-vdW-DF2 made the structures and vibrations, from starts that learned potentials proposed, and r²SCAN+rVV10, optB88-vdW and RPBE are single points on those structures. optB88-vdW is close kin to rev-vdW-DF2, so their agreement shows little. RPBE has no dispersion, so it binds large fragments too weakly, to the slab and to each other. A star marks what is adsorbed. Energies are electronic, with no zero-point energy unless they say so. PET-MAD ran with D3 dispersion. The slab is Ru100, with its lowest 50 atoms held, in a cell of 1.69 nm² by 27.5 Å, with a dipole correction. Its k-mesh is 2×2 shifted for structures and 2×2 shifted for energies, which are extrapolated from a Gaussian smearing of 0.2 eV. Each energy had a search for lower electronic states. rev-vdW-DF2's also tested for a magnet, and the other methods have spin only where it found one. In a bond or a structure the slab's atoms are marked (s) and the layer's (l), and z is from the slab's highest atom under the layer alone. Atoms count as bonded within 1.22 times the sum of their covalent radii plus 0.1 Å, and hollows of different stacking aren't told apart. Wavenumbers are with the slab held still, so by the reduced mass the stretch of a bond to one of its atoms is too low, by up to about half where that atom is much the lighter. The layer is held still too, so the stretch of a heavy atom's bond to one of its light atoms can be several times too low. The layer's copies are spectators, and whatever the equation names is added to them. Every structure has that same count, which stay whole on the slab but are arranged anew, and its energy is taken against the layer alone, as its own search arranged it, which needn't be the lowest way. What is added can squeeze the spectators into the rest of a small cell, which can cost more than on a wide face at this coverage. Only a metal atom that is added, bare or in a complex, may bond to spectators, and not if one of its ligands is their like. Any other bond to one counts as another species, and so as another step. Whether such a layer would form, or last at a process's temperature, isn't tested here. Each reactant and product is at its lowest found, in a cell of its own with the whole layer. But Ru(dmpd)2* was sought by landing the free molecule, so a lower form may lie behind a barrier. A path may pass through such a form, and the values still count from the given one.", "the_layer_alone_in_rev-vdW-DF2": {"copies_by_their_bonds": {"O to 3 Ru": 8, "O to 2 Ru": 2}}, "search": "The learned potential PET-MAD began 32 scans, tried tops in 112 further arrangements of the spectators, and refined the lowest. DFT tried 4 of its lowest paths, and a lower one may exist. Moves between sites, of the spectators too, are taken to be faster than the step.", "known_errors": ["Against 15 barriers of small molecules on Ru, Rh, Ir and NiAl, derived from measurements (three are those of functionals that match molecular beams, one of them RPBE), the mean absolute error was 0.41 eV (46% of the mean size) in rev-vdW-DF2, 0.50 (55%) in r²SCAN+rVV10, 0.35 (39%) in optB88-vdW and 0.16 (18%) in RPBE. On average rev-vdW-DF2 put the 7 from the gas 0.56 eV (77%) too low, the 5 splittings on the surface 0.29 eV (31%) too low and the 3 recombinations 0.28 eV (22%) too high. In rev-vdW-DF2, 29 differences between them of over 0.2 eV (0.87 on average) were 58% off, and 86% had the right sign. So rev-vdW-DF2 missed our pass mark (0.2 eV and 25%, with differences under 50% off and 85% right in sign). RPBE met it. Trends between faces are barely tested. No measured case had a halogen, a precursor or a large ligand, or was on Mo or a silicide.", "In all 26 whole reactions that were checked against tabulated enthalpies (of metal halides, carbonyls and RuO₄), all four methods put the way from the gaseous precursor to the film too far uphill, by a mean 1.6 to 1.9 eV a molecule (47% to 57% of the mean size). Their spread doesn't show this error, and how it's shared among the steps is unknown.", "That check is of clean faces. Among spectators only two values were checked, water's binding among O on Ru and CO's barrier to burning among O on Rh (with 0.44 of a layer, against the measured 0.5), and the mean absolute error was 0.18 eV (20% of the mean size) in rev-vdW-DF2, 0.33 (37%) in r²SCAN+rVV10, 0.18 (21%) in optB88-vdW and 0.27 (30%) in RPBE. These are too few for a pass.", "A lower arrangement may exist. A fragment that is no step's reactant has seldom had such a start.", "Of 161 random states and tops on covered faces, a search twice as long from another seed found one lower by over 0.1 eV for 29 (18%), by 1.12 eV at most, and only a higher one for 25. It found one for 1 of the 2 that had none.", "In 14 random cases with no spin in the narrower cells, VASP's r²SCAN+rVV10 gave the saddles' heights over their two ends within 0.008 eV of this program's on average (1.0% of their mean size), and 0.04 eV at worst."], "outcome": "On the lowest proposed path DFT couldn't converge this step's saddle, so the barrier is only an estimate, which may be too high or too low. The top is no stationary point: DFT relaxed it with its reacting coordinates held where PET-MAD's path was highest, and with springs on any other bond within the adsorbate that was about to part. ", "top_above_the_reactants_eV": {"clean": {"rev-vdW-DF2": 0.26, "r²SCAN+rVV10": 0.33, "optB88-vdW": 0.22, "RPBE": 0.17}}, "top_above_the_free_molecule_eV": {"clean": {"rev-vdW-DF2": -4.5, "r²SCAN+rVV10": -5.12, "optB88-vdW": -4.28, "RPBE": -1.14}}, "entrance": "PET-MAD pressed the molecule through the layer onto the slab and lifted it off in several ways, and DFT relaxed only the highest point of the lowest one or two, with the height of its centre held and springs that keep its bonds from stretching far, which can raise it. A point whose layer then moved by over 0.8 Å is passed over, so the easiest way in may be lower. It lay 3.0 Å from the slab, and at 0.10 eV against the free molecule in rev-vdW-DF2. So no clear barrier over the gas was seen, but the potential may hide one further in.", "in_rev-vdW-DF2": {"apart": {"Ru(dmpd)2*": "Ru to 5 Ru; H to 1 Ru; C to 1 Ru (×5); C to 2 Ru"}, "at_the_top": {"bonds_to_the_slab_Å": {"Ru1–Ru(s)": [2.58, 2.58, 2.66, 2.68, 2.74], "C10–Ru(s)": [2.23], "C12–Ru(s)": [2.47, 2.48], "C13–Ru(s)": [2.15], "C31–Ru(s)": [2.22]}, "own_bonds_Å": {"Ru1–C2": 2.29, "Ru1–C5": 2.19, "C2–C5": 1.42, "C5–C6": 1.5, "Ru1–C10": 2.48, "C5–C10": 1.48, "C10–C12": 1.47, "C12–C13": 1.43, "C12–C16": 1.52, "C20–C23": 1.35, "C23–C24": 1.5, "C23–C28": 1.47, "C28–C30": 1.36, "C30–C31": 1.48, "C30–C34": 1.51}, "bader_charge_e": -0.07, "bader_charges_e": {"Ru1": 0.25, "C2": -0.2, "C5": -0.07, "C6": 0.04, "C10": -0.14, "C12": -0.09, "C13": -0.14, "C16": 0.02, "C20": -0.13, "C23": -0.01, "C24": 0.02, "C28": -0.06, "C30": -0.01, "C31": -0.21, "C34": 0.01}, "work_function_eV": {"the_layer_alone": 5.87, "with_it": 4.46}, "wavenumbers_cm-1": "26 48 69 71 91 100 103 108 120 126 140 144 169 182 193 196 222 226 232 238 257 269 282 299 338 360 367 405 406 444 448 465 480 487 551 563 591 685 686 709 764 781 802 816 839 846 864 901 913 941 957 965 969 984 986 991 994 1007 1010 1022 1033 1057 1082 1175 1187 1227 1251 1297 1322 1327 1342 1349 1352 1356 1360 1373 1390 1394 1407 1413 1424 1425 1426 1435 1440 1442 1448 1571 1573 2716 2766 2917 2919 2930 2957 2975 2980 2985 2986 2993 2996 3006 3014 3021 3029 3034 3042 3052 3060 3087 3112", "to_the_nearest_spectators_Å": ["H32–O(l) 2.26", "H15–O(l) 2.45", "H4–O(l) 2.60"]}}, "notes": ["Ru(dmpd)2* is bound differently on the clean face (Ru to 5 Ru; C to 1 Ru (×6); H to 1 Ru (×2); C to 2 Ru), so the two faces' values are of unlike states.", "On the clean face, the reactants are still whole on both sides of the saddle, so it only changes how they're bound. ", "Where a top lies below the reactants or the products, the barrier is only the rise to the higher of those.", "In RPBE the reactant lies above the free molecule at this structure, so barriers and rates from that state mean little there."], "doubts": ["Some of these results are doubtful; see the notes after them."], "notes_on_the_results": {"doubts": ["In rev-vdW-DF2 1 of 4 starts of Ru(dmpd)2* on the clean face didn't stay as they were. The lowest of those became Ru(CH3C(CH)CHC(CH2)CH3)(dmpd)* + H*, 0.27 eV below the given state, which may be short-lived."]}, "run_times": ["a search for a fragment's layers with the learned potential PET-MAD (140 atoms): 4,876 s on 16 vCPUs (AMD EPYC).", "anneals by molecular dynamics, and relaxations with a learned potential, and not DFT (110 atoms): 48 s on one shared H100.", "relaxations with a learned potential, and not DFT (110 atoms): 1 s on one shared H100.", "rev-vdW-DF2 relaxation of a slab in our DFT code, 5 runs (110 atoms): 116 to 264 s each on 16 vCPUs (AMD EPYC, Intel Xeon).", "rev-vdW-DF2 single point on a slab in our DFT code, with a search for lower electronic states, 4 runs (110 to 147 atoms): 84 to 1,037 s each on 16 vCPUs (AMD EPYC, Intel Xeon).", "a search for a fragment's poses with the learned potential PET-MAD (137 atoms): 2,494 s on 16 vCPUs (Intel Xeon).", "a search for a step's saddles with the learned potential PET-MAD, 2 runs (137 to 147 atoms): 3,278 to 3,866 s each on 16 vCPUs (AMD EPYC, Intel Xeon).", "a search for a fragment's poses among spectators with the learned potential PET-MAD (147 atoms): 1,916 s on 16 vCPUs (AMD EPYC).", "rev-vdW-DF2 search for a saddle and its ends in our DFT code, with the learned potential PET-MAD choosing the steps (147 atoms): 5,946 s on 16 vCPUs (AMD EPYC).", "r²SCAN+rVV10 single point on a slab in our DFT code, with a search for lower electronic states, 2 runs (110 to 147 atoms): 303 to 312 s each on 16 vCPUs (AMD EPYC).", "optB88-vdW single point on a slab in our DFT code, with a search for lower electronic states, 2 runs (110 to 147 atoms): 205 to 210 s each on 16 vCPUs (Intel Xeon).", "RPBE single point on a slab in our DFT code, with a search for lower electronic states, 2 runs (110 to 147 atoms): 152 to 164 s each on 16 vCPUs (Intel Xeon).", "rev-vdW-DF2 force constants of an adsorbate by finite differences in our DFT code, 7 runs (147 atoms): 1,404 to 3,766 s each on 16 vCPUs (AMD EPYC, Intel Xeon)."]}